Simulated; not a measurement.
{"formula": "Ba2InSnS5", "space_group": "Cmc2_1", "property": "Bader charges", "method": {"name": "r²SCAN+rVV10, with Bader's analysis of the density", "program": "our DFT code", "known_error": "In our tests on over 100 crystals, our DFT code's and VASP's mean charges of an element differed by 0.01 e in the median, and by about 0.3 e at most, in perchlorates, where our DFT code's match a calculation with all the electrons."}, "notes": ["Sites are numbered by element in the order of the structure's list, and are given only where an element's atoms differ by 0.05 e or more.", "A Bader charge is not an oxidation state: in a salt it's usually smaller, and in an alloy it also counts how the atoms share the space.", "Our own script averages the atoms' charges, and gives any maximum of the density on a bond between two like atoms of a non-metal or metalloid to those atoms.", "Electrons between the atoms, as in an electride, count as an atom's unless the density has a maximum there.", "The values leave out spin–orbit coupling."], "structure": {"cell": {"a": 4.364, "b": 17.847, "c": 12.228}, "sites": [["Ba", "4a", 0, 0.1179, 0], ["Ba", "4a", 0, 0.1283, 0.377], ["In", "4a", 0, 0.2194, 0.6618], ["Sn", "4a", 0, 0.4398, 0.2316], ["S", "4a", 0, 0.0485, 0.6392], ["S", "4a", 0, 0.2928, 0.0317], ["S", "4a", 0, 0.31, 0.311], ["S", "4a", 0, 0.3576, 0.6854], ["S", "4a", 0, 0.4997, 0.4095]], "relaxed_in": "r²SCAN+rVV10", "starting_structure": "a calculated one from the Alexandria database"}, "values": {"mean_charges_e": {"Ba": 1.5, "In": 1.26, "Sn": 1.34, "S": -1.12}, "charges_of_unlike_sites_e": {"S1": -0.97, "S2": -1.15, "S3": -1.11, "S4": -1.22, "S5": -1.15}, "mean_basin_volumes_Å3": {"Ba": 26.1, "In": 18.0, "Sn": 19.0, "S": 29.8}}, "ground_state": {"method": "r²SCAN+rVV10", "program": "our DFT code", "energy_above_hull_meV_per_atom": 77, "magnetic_order": "none"}, "run_times": {"this_property": ["Our DFT code, r²SCAN+rVV10 single point with Bader charges (18 atoms, 180 k-points): 28 s on 16 vCPUs (AMD EPYC)."]}}